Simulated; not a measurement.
{"formula": "MoCrRh6", "space_group": "P4/mmm", "property": "optical response and colour of a metal", "method": {"name": "r²SCAN", "program": "our DFT code", "known_error": "In our tests on 21 metals, its reflectance near 633 nm missed the measured one by 4 percentage points in the median, but by 19 to 28 in copper, TiN and AuAl₂, and in an earlier test by 38 in VN."}, "notes": ["The spectrum is that of independent particles, without local fields or spin–orbit coupling. The free electrons' damping isn't calculated, but taken as 0.1 eV. The transitions between bands are smeared by 0.1 eV, and their lifetimes, which would smooth peaks and dips, are left out.", "A reflectance is a flat surface's at normal incidence, and the colour is that of its mirror reflection in daylight. They and ε are means over polarisations. The film is free-standing and has that mean ε, and the sunlight is AM1.5G. The sphere is far smaller than the wavelength, and a value for a range is a mean over photon energy. The dip is the lowest clear local minimum from 390 to 750 nm, and its place is only rough.", "These are the figures of the magnetic order that is given, and can change much with that order. The plasma energy and colour can be far off if the moments are false.", "The lowest plasmon is taken as the first energy at which ε₁ rises through zero with an ε₂ under 2, or under 5 if that zero is sharp. The strongest peak of energy loss can lie far higher. Over 8 eV ε₁ often grazes zero, so the plasmon can be many eV wide, and another zero could have counted. Its energy hasn't been tested against measurement.", "The remaining notes are on the crystal's structure and ground state.", "r²SCAN puts the magnetic metals Cr, Fe and Co too low in energy beside many of their compounds, so one that has been made can seem unstable, most of all where that element is among its competing phases.", "r²SCAN can give a metal moments that are too large, or that the real one lacks, and can choose the wrong order."], "values": {"unscreened_plasma_energy_of_free_electrons_eV": 5.86, "least_unscreened_plasma_energy_over_polarisations_eV": 5.63, "polarisation_of_plasmon_and_onset": "none, as they are those of the mean ε", "lowest_plasmon_eV": 9.53, "interband_onset_eV": null, "reflectance_percent": {"450 nm": 72, "550 nm": 71, "633 nm": 73, "650 nm": 73}, "permittivity_at_633_nm": {"ε1": -19, "ε2": 49}, "dip_in_reflectance": {"wavelength_nm": 500, "reflectance_percent": 68}, "interband_ε2": {"0.5 eV": 110, "0.75 eV": 70, "1 eV": 65, "1.25 eV": 60, "1.5 eV": 58, "2 eV": 46, "3 eV": 25, "5 eV": 6.0}, "plasmonic_quality_−ε1/ε2_at_633_nm": 0.38, "colour_CIELAB": {"L*": 88, "a*": 2, "b*": 0, "C*": 2}, "sunlight_absorbed_by_an_opaque_piece_percent": 27, "daylight_through_a_10_nm_film_percent": 9, "width_of_hyperbolic_range_eV": 0.0, "absorption_of_a_small_sphere_in_water_um2_per_um3": {"400 to 700 nm": 6.8, "700 to 1350 nm": 2.4}, "mean_interband_ε2_from_800_to_2500_nm": 68}, "structure": {"cell": {"a": 5.388, "c": 3.811}, "sites": [["Mo", "1a", 0, 0, 0], ["Cr", "1c", 0.5, 0.5, 0], ["Rh", "2f", 0, 0.5, 0], ["Rh", "4k", 0.2488, 0.2488, 0.5]], "relaxed_in": "r²SCAN", "starting_structure": "a calculated one from the Alexandria database"}, "ground_state": {"method": "r²SCAN", "program": "our DFT code", "energy_above_hull_meV_per_atom": 14, "magnetic_order": "ferromagnetic"}, "repeats": [{"of": "a metal's optical spectrum", "report": ["Where the record gives no value, any figure that this repeat has for it isn't a value either.", "Optical spectrum by independent particles, in VASP with r²SCAN, on the structure that r²SCAN relaxed in our DFT code, without local fields or spin–orbit coupling. It takes from our DFT code what the highest bands add to ε₁. The free electrons' damping isn't calculated, but taken as 0.1 eV. VASP smears the transitions by 0.25 eV, against 0.1 in our DFT code, so more of the lowest ones' absorption can show at 0.5 eV.", "The free electrons' plasma energy is 5.81 eV (5.9 across c and 5.6 along c). With the other transitions, the lowest plasmon lies at 9.56 eV, where the mean ε₁ rises through zero and ε₂, with the free electrons' part, is 1.3.", "The transitions between bands give a mean ε₂ of 134 at 0.5 eV, 66 at 1 eV, 46 at 2 eV, 25 at 3 eV and 6.1 at 5 eV. It is already over 1 at 0.3 eV, the lowest energy that is looked at, so no onset is given. A clear window, in which it stays under 1 just above the plasmon, is looked for only where the plasmon lies under 5 eV.", "At 633 nm (1.96 eV) the mean ε is −16 + 48i, so that −ε₁/ε₂ is 0.34, and a flat surface reflects 72%, as a mean over polarisations.", "It reflects 71% at 450 nm, 71% at 550 nm and 72% at 650 nm, with a dip to 70% at 500 nm. In daylight that is a lightness L* of 88, with a* = 1 (red is positive and green negative) and b* = 0 (yellow is positive and blue negative), for a chroma of 1.", "An opaque piece absorbs 27% of sunlight (AM1.5G), and a free film 10 nm thick, with its ε averaged over directions, would pass 9% of daylight.", "A sphere of it in water, far smaller than the wavelength, has a cross-section for absorption, in μm² for each μm³, of 6.8 from 400 to 700 nm and 2.3 from 700 to 1350 nm, as means over photon energy. It has no strong, clear peak between 0.5 and 5 eV, but rises to 56 by 5 eV. The sphere's plasmon needs ε₁ near −3.5 and a small ε₂.", "From 800 to 2500 nm the transitions between bands give a mean ε₂ of 73. Within that range their ε₂ is 134 at 0.5 eV, 77 at 0.75 eV, 66 at 1 eV, 62 at 1.25 eV and 57 at 1.5 eV.", "Between 0.3 and 8 eV, ε₁ has opposite signs for two polarisations over no range that is 0.05 eV wide, so it isn't hyperbolic.", "These values are from the mean of the spectra on several k-meshes, whose plasma energies are 5.7, 5.8 and 5.9 eV."]}], "notes_on_the_results": {"notes": ["The free electrons' plasma energy is 5.86 eV (6.0 across c and 5.6 along c). With the transitions between bands, the lowest plasmon lies at 9.53 eV, where the mean ε₁ rises through zero and ε₂, with the free electrons' part, is 1.3.", "The mean ε₂ of the transitions between bands is already over 1 at 0.3 eV, the lowest energy that is looked at, so no onset is given. A clear window, in which it stays under 1 just above the plasmon, is looked for only where the plasmon lies under 5 eV.", "The absorption of a small sphere of it in water has no strong, clear peak between 0.5 and 5 eV, but rises to 56 μm² per μm³ by 5 eV. The sphere's plasmon needs ε₁ near −3.5 and a small ε₂."]}, "run_times": {"this_property": ["Our DFT code, r²SCAN single point with independent-particle optics (8 atoms, 784 k-points, 392-point k-mesh for the optics, 146 bands, k·p interpolation between the k-points, spin-polarised): 2.5 min on 4 vCPUs (AMD EPYC)."]}}